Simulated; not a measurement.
{"formula": "BaYCuS3", "space_group": "Cmcm", "property": "refractive index and optical absorption", "method": {"name": "r²SCAN by independent particles, moved to HSE06's gap, without excitons, local fields, phonons or spin–orbit coupling", "program": "dft", "known_error": "In our tests on 54 crystals with direct gaps over 1.2 eV, it missed the refractive index measured below the gap by 3% on average, while Abbe numbers were about a quarter too high, and absorption near the edge was often only half the measured."}, "notes": ["The onsets share the error of HSE06's gap. In our tests on 80 compounds of Cu or Ag, HSE06 missed the measured gap by 0.35 eV on average, and was usually too narrow.", "Coordinates of k are in the reciprocal axes of the conventional cell.", "The remaining notes are on the crystal's structure and ground state.", "r²SCAN puts Cu's and Ag's filled d levels too high, so such a compound's gap is typically 0.6 to 1.1 eV too narrow, and can close."], "structure": {"cell": {"a": 4.012, "b": 13.525, "c": 10.241}, "sites": [["Ba", "4c", 0, 0.256, 0.25], ["Y", "4a", 0, 0, 0], ["Cu", "4c", 0, 0.5321, 0.25], ["S", "4c", 0, 0.9346, 0.25], ["S", "8f", 0, 0.3687, 0.5644]], "relaxed_in": "r²SCAN", "starting_structure": "a calculated one from the Open Quantum Materials Database"}, "values": {"refractive_index_at_long_wavelengths": 2.4, "electronic_permittivity": 5.77, "refractive_index_at_589_nm": 2.54, "refractive_index_at_589_nm_by_polarisation": {"along a": 2.57, "along b": 2.48, "along c": 2.56}, "birefringence_at_long_wavelengths": 0.074, "birefringence_at_589_nm": 0.084, "abbe_number": null, "onset_of_direct_absorption_at_1_per_μm_eV": 2.76, "onset_above_band_gap_eV": 0.64, "onset_of_direct_absorption_at_10_per_μm_eV": 4.07, "direct_absorption_at_589_nm_per_μm": 0, "efficiency_of_an_ideal_solar_cell_0.5_μm_thick_by_direct_absorption_percent": 5.8}, "ground_state": {"method": "r²SCAN", "program": "dft", "energy_above_hull_meV_per_atom": 0, "magnetic_order": "none"}, "notes_on_the_results": {"notes": ["Every transition is moved up by 0.78 eV, which makes the least direct gap 2.37 eV, as in HSE06. The band gap in HSE06 is 2.11 eV, and without phonons nothing is absorbed between the two.", "The transition across r²SCAN's least direct gap, at the zone-boundary point k = (0, 1, 0), is forbidden or nearly so: its Kane energy 2|p|²/m is under 0.01 eV. The first transition at that point whose mean Kane energy is 1 eV or more lies 1.79 eV higher.", "Direct absorption that is under 1 per μm, but can still matter in a thick piece, begins at the least direct gap of 2.37 eV.", "Some polarisation reaches 1 per μm at 2.71 eV, and at 3.17 eV all of them do, a spread of 0.46 eV. By axis, it is first reached at 2.83 eV along a, 2.71 eV along b and 3.17 eV along c.", "Up to 9 eV, the mean ε₂, smoothed by 0.1 eV, has peaks of 9.9 at 4.6 eV and 7.6 at 8.0 eV.", "The mean index rises by 0.1275 from 656 to 486 nm, for an Abbe number of 12.1, which doesn't count, since the crystal absorbs at or near those wavelengths.", "Sunlight (AM1.5G) offers 12.2 mA/cm² above the band gap of 2.11 eV, of which a film 500 nm thick on a mirror, with no reflection at its front, absorbs 3.6 by direct transitions. With only the radiative loss of a perfect absorber with that gap, a film's efficiency would be 5.8%.", "The remaining notes are on the crystal's structure and ground state.", "The crystal's relaxation began in space group Pnma with 24 atoms in the primitive cell, and ended within 0.03 Å of the higher symmetry of space group Cmcm."]}, "run_times": {"this_property": ["HSE06 single point with band energies (12 atoms, 81 k-points, bands at 5 k-points): 26 s on 16 vCPUs (AMD EPYC).", "r²SCAN single point with independent-particle optics (12 atoms, 81 k-points, 130 bands, k·p interpolation between the k-points): 65 s on 4 vCPUs (AMD EPYC).", "r²SCAN single point with independent-particle optics (12 atoms, 81 k-points, 1 k-point for the optics, 41 empty bands): 18 s on 4 vCPUs (AMD EPYC).", "Together these used 12 vCPU-minutes."]}}